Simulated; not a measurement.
{"formula": "Ca2Pt12Ge7", "space_group": "P-3", "property": "band gap", "method": {"name": "HSE06, without phonons or spin–orbit coupling", "program": "dft", "known_error": "In our tests HSE06 closed several narrow gaps, of up to 0.3 eV, and an optical one of 0.75 eV. A zero can also be false where the real crystal has a lower symmetry."}, "values": {"band_gap_eV": 0.0, "band_gap_with_spin_orbit_eV": null}, "structure": {"cell": {"a": 10.137, "c": 3.96}, "sites": [["Ca", "2d", "1/3", "2/3", 0.2557], ["Pt", "6g", 0.0664, 0.4475, 0.7523], ["Pt", "6g", 0.1115, 0.2594, 0.2647], ["Ge", "1a", 0, 0, 0], ["Ge", "6g", 0.12, 0.7121, 0.7571]], "relaxed_in": "r²SCAN", "starting_structure": "a guess, made by putting other elements into another crystal's structure, and relaxing or resizing it with learned potentials"}, "ground_state": {"method": "r²SCAN", "program": "dft", "energy_above_hull_meV_per_atom": 4, "band_gap_eV": 0.0, "band_gap_with_spin_orbit_eV": 0.0, "magnetic_order": "none"}, "notes_on_the_results": {"notes": ["HSE06 with spin–orbit coupling wasn't run, since so plain a metal would have no gap with it either."]}, "run_times": {"this_property": ["HSE06 single point with band energies (21 atoms, 45 k-points, bands at 10 k-points): 73 s on 16 vCPUs (AMD EPYC)."]}}